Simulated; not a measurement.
{"formula": "Sr3Pt4Sb4", "space_group": "Immm", "property": "orbital make-up of the electronic states", "method": {"name": "r²SCAN+rVV10, with Löwdin's projections of the states", "program": "our DFT code", "known_error": "In our tests on 61 crystals, our DFT code and VASP agreed within 0.05 eV on a centre and 1 point on a share nine times in ten, but another choice of orbitals often changes a share by 10 to 60% of itself, and typically moves a centre by 0.1 eV, or by 0.3 for an early metal's d and 0.7 for a metal's p."}, "notes": ["Our DFT code projects the states on free atoms' orbitals, made orthogonal by Löwdin's method, and our own script averages over energy, so counts and shares are approximate.", "A shell's centre is the mean energy of the middle 80% of its filled states, over all its element's atoms, and its marks are the means around their 10% and 90% points. Its count includes its share of the bonds, so a formally empty shell has one too.", "Energies are from the Fermi level, and states are counted down to −12 eV, or −17 for Sb 5s and Sb 5p. A shell may have gaps between its marks, so its centre is a mean and needn't be a level. Weight in a distant band can pull a mark far out, and the centre too.", "Densities of states are of both spins, and are converged to about 5%, except beside narrow peaks and in dips. Those at the Fermi level are averaged over about 0.1 eV, so beside a steep edge they take in its tail.", "The rest of the states lies in shells that aren't named, such as most elements' outer s, or in no orbital, as between the atoms. Most metals' empty p shells aren't projected on, so their neighbours' counts and shares take in part of that weight.", "The empty d shell of Sr is projected on for the shares, and not for the counts.", "The d shell of Sr is wide enough to take in part of the neighbours' states, so its weight at the Fermi level can be too high.", "These states are calculated without spin–orbit coupling, which would split Pt 5d and Sb 5p."], "values": {"filled_shells": {"Pt 5d": {"electrons_per_atom": 9.3, "centre_eV": -3.31, "lower_mark_eV": -5.1, "upper_mark_eV": -1.6}, "Sb 5s": {"electrons_per_atom": 1.7, "centre_eV": -10.02, "lower_mark_eV": -11.2, "upper_mark_eV": -4.3}, "Sb 5p": {"electrons_per_atom": 3.8, "centre_eV": -3.48, "lower_mark_eV": -5.9, "upper_mark_eV": -0.6}}, "states_at_the_fermi_level_per_eV_per_atom": 0.46, "mean_states_per_eV_per_atom_in_ranges_from_the_fermi_level": {"−1.5 to 0 eV": 0.53, "−0.3 to 0 eV": 0.47, "0 to 0.3 eV": 0.4, "0 to 1.5 eV": 0.33}, "shares_at_the_fermi_level_percent": {"Sb 5p": 38, "Pt 5d": 29, "Sr 4d": 19, "Sb 5s": 4, "the rest": 10}, "states_at_the_fermi_level_per_eV_per_atom_of_its_element": {"Sr 4d": 0.32, "Pt 5d": 0.36, "Sb 5s": 0.052, "Sb 5p": 0.49}}, "structure": {"cell": {"a": 4.554, "b": 4.617, "c": 26.234}, "sites": [["Sr", "2a", 0, 0, 0], ["Sr", "4j", 0.5, 0, 0.3491], ["Pt", "4i", 0, 0, 0.2498], ["Pt", "4j", 0.5, 0, 0.0986], ["Sb", "4i", 0, 0, 0.4447], ["Sb", "4j", 0.5, 0, 0.1974]], "relaxed_in": "r²SCAN+rVV10", "starting_structure": "a calculated one from the Alexandria database"}, "ground_state": {"method": "r²SCAN+rVV10", "program": "our DFT code", "energy_above_hull_meV_per_atom": 34, "magnetic_order": "none"}, "notes_on_the_results": {"notes": ["Within 1.5 eV of the Fermi level the density of states, per eV and atom and averaged over about 0.1 eV, is highest (0.67) at −1.00 eV. Within 1.5 eV of the Fermi level it is lowest (0.25) at +0.70 eV."]}, "run_times": {"this_property": ["Our DFT code, r²SCAN+rVV10 single point with density of states, 2 runs (11 atoms, 8×8×8 k-mesh, 15×15×15 k-mesh for the density of states): 62 to 91 s each on 16 vCPUs (AMD EPYC).", "Of these, the runs added for the analysis of the shells (methods run: r²SCAN+rVV10) used 24 vCPU-minutes.", "Of these, the runs added for the analysis of the Fermi level (methods run: r²SCAN+rVV10) used 17 vCPU-minutes.", "A calculation may also rest on runs that weren't added for it."]}}